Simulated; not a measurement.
{"formula": "Bi3SiS6", "space_group": "Cmc2_1", "property": "phonon spectrum", "method": {"name": "harmonic phonons by finite displacements in r²SCAN+rVV10", "program": "Our DFT code for the forces and phonopy 4.13 for the interpolation, with our own scripts for the force constants and sums", "known_error": "In our tests of r²SCAN, 11 of 136 crystals with a measured structure had an imaginary mode, and in 7 crystals whose lowest mode was at 20i to 73i cm⁻¹, VASP's lay within 9 cm⁻¹ of it."}, "notes": ["The force constants are from frozen waves at 6 distinct wavevectors, on a superlattice that is at least 13 Å across. The softest waves were calculated again with more k-points.", "The electrons are smeared by 0.15 eV, which weakens any anomaly that comes from the Fermi surface.", "The zone's boundary is listed only where a wave doubles the cell.", "In a metal an imaginary mode can depend on the functional: in our test on a compound without moments, one of about 70i cm⁻¹ in r²SCAN was a real 75 in PBEsol.", "The k-points can move a metal's low modes far: in our tests a denser mesh raised one by half in one metal, and made a large imaginary one real in another.", "The dispersion's lines are in the reciprocal axes of the conventional cell, and run from Γ up to the wave that doubles the primitive cell. A point with * is interpolated, which is least sure for the lowest branches, and can make a real mode imaginary.", "A negative frequency is an imaginary one.", "Wavevectors q are in the reciprocal axes of the conventional cell. After ≡ comes the shortest equivalent one.", "The vibrations are calculated without spin–orbit coupling, which can shift them with such heavy atoms."], "caution": "Some of these results are doubtful; see the notes after them.", "values": {"has_imaginary_modes": true, "most_imaginary_frequency_cm-1": -13, "most_imaginary_at": "q = (0, 0, 1/2)", "highest_frequency_cm-1": 522, "optical_frequencies_at_gamma_cm-1": [21, 25, 29, 37, 40, 40, 42, 47, 48, 54, 64, 66, 66, 71, 74, 91, 93, 98, 99, 102, 105, 112, 115, 123, 125, 127, 129, 149, 152, 160, 169, 172, 183, 191, 195, 199, 209, 212, 214, 216, 220, 233, 235, 252, 253, 263, 266, 273, 292, 377, 378, 452, 453, 466, 468, 516, 519], "frequencies_at_zone_boundary_cm-1": {"q = (0, 0, 1/2)": [-13, -13, 23, 23, 27, 27, 36, 36, 42, 42, 48, 48, 58, 58, 68, 68, 81, 81, 89, 89, 90, 90, 99, 99, 115, 115, 123, 123, 128, 128, 149, 149, 164, 164, 197, 197, 204, 204, 212, 212, 217, 217, 227, 227, 237, 237, 250, 250, 259, 259, 270, 270, 377, 377, 452, 452, 469, 469, 520, 520], "q = (1/2, 1/2, 1/2)": [13, 13, 25, 25, 33, 33, 34, 34, 43, 43, 52, 52, 61, 61, 67, 67, 81, 81, 90, 90, 93, 93, 101, 101, 112, 112, 119, 119, 135, 135, 149, 149, 175, 175, 187, 187, 204, 204, 213, 213, 215, 215, 221, 221, 241, 241, 247, 247, 257, 257, 269, 269, 377, 377, 456, 456, 469, 469, 522, 522], "q = (1, 0, 0) ≡ (0, 1, 0)": [20, 21, 23, 27, 31, 34, 34, 37, 40, 47, 50, 52, 65, 68, 75, 86, 86, 87, 90, 99, 102, 105, 106, 111, 113, 115, 125, 139, 139, 145, 148, 163, 168, 172, 177, 184, 194, 198, 198, 204, 209, 211, 215, 218, 238, 238, 242, 248, 251, 270, 277, 291, 374, 375, 456, 462, 465, 474, 515, 516], "q = (1/2, 1/2, 0)": [20, 21, 25, 25, 33, 34, 38, 38, 41, 43, 50, 52, 55, 58, 71, 73, 74, 85, 90, 93, 93, 103, 103, 111, 113, 113, 120, 125, 134, 139, 155, 155, 161, 177, 177, 181, 187, 197, 201, 202, 209, 215, 219, 220, 227, 230, 244, 256, 256, 267, 277, 292, 376, 377, 453, 457, 468, 470, 518, 518], "q = (1, 0, 1/2)": [24, 24, 32, 32, 36, 36, 40, 40, 48, 48, 51, 51, 62, 62, 79, 79, 87, 87, 89, 89, 93, 93, 103, 103, 112, 112, 125, 125, 132, 132, 160, 160, 167, 167, 197, 197, 201, 201, 214, 214, 216, 216, 220, 220, 235, 235, 253, 253, 253, 253, 268, 268, 376, 376, 460, 460, 468, 468, 519, 519]}, "dispersion_cm-1": {"(ζ, 0, 0)": {"ζ = 0": [0, 0, 0, 21, 25, 29, 37, 40, 40, 42, 47, 48, 54, 64, 66, 66, 71, 74, 91, 93, 98, 99, 102, 105, 112, 115, 123, 125, 127, 129, 149, 152, 160, 169, 172, 183, 191, 195, 199, 209, 212, 214, 216, 220, 233, 235, 252, 253, 263, 266, 273, 292, 377, 378, 452, 453, 466, 468, 516, 519], "ζ = 1/2*": [17, 18, 28, 30, 31, 33, 35, 40, 41, 42, 47, 49, 57, 58, 69, 79, 80, 86, 88, 90, 95, 100, 105, 108, 112, 114, 122, 127, 132, 136, 149, 159, 161, 175, 179, 182, 186, 193, 201, 209, 211, 213, 216, 222, 227, 232, 243, 255, 256, 269, 275, 292, 376, 377, 453, 457, 467, 470, 517, 518], "ζ = 1": [20, 21, 23, 27, 31, 34, 34, 37, 40, 47, 50, 52, 65, 68, 75, 86, 86, 87, 90, 99, 102, 105, 106, 111, 113, 115, 125, 139, 139, 145, 148, 163, 168, 172, 177, 184, 194, 198, 198, 204, 209, 211, 215, 218, 238, 238, 242, 248, 251, 270, 277, 291, 374, 375, 456, 462, 465, 474, 515, 516]}, "(0, ζ, 0)": {"ζ = 0": [0, 0, 0, 21, 25, 29, 37, 40, 40, 42, 47, 48, 54, 64, 66, 66, 71, 74, 91, 93, 98, 99, 102, 105, 112, 115, 123, 125, 127, 129, 149, 152, 160, 169, 172, 183, 191, 195, 199, 209, 212, 214, 216, 220, 233, 235, 252, 253, 263, 266, 273, 292, 377, 378, 452, 453, 466, 468, 516, 519], "ζ = 1/4*": [-6, 2, 19, 22, 28, 31, 35, 39, 41, 43, 46, 49, 53, 66, 66, 70, 72, 82, 90, 93, 99, 102, 103, 106, 114, 115, 122, 126, 128, 131, 150, 151, 162, 169, 172, 183, 191, 195, 200, 208, 211, 214, 218, 218, 234, 235, 251, 251, 262, 267, 274, 292, 376, 377, 452, 455, 466, 469, 516, 518], "ζ = 1/2*": [7, 7, 23, 25, 30, 34, 37, 39, 41, 44, 45, 52, 54, 70, 70, 74, 77, 86, 91, 93, 101, 104, 107, 108, 112, 119, 124, 126, 135, 136, 150, 155, 164, 172, 172, 183, 191, 195, 202, 206, 211, 212, 215, 219, 234, 237, 246, 249, 259, 268, 276, 292, 375, 376, 453, 458, 466, 471, 515, 517], "ζ = 1": [20, 21, 23, 27, 31, 34, 34, 37, 40, 47, 50, 52, 65, 68, 75, 86, 86, 87, 90, 99, 102, 105, 106, 111, 113, 115, 125, 139, 139, 145, 148, 163, 168, 172, 177, 184, 194, 198, 198, 204, 209, 211, 215, 218, 238, 238, 242, 248, 251, 270, 277, 291, 374, 375, 456, 462, 465, 474, 515, 516]}, "(0, 0, ζ)": {"ζ = 0": [0, 0, 0, 21, 25, 29, 37, 40, 40, 42, 47, 48, 54, 64, 66, 66, 71, 74, 91, 93, 98, 99, 102, 105, 112, 115, 123, 125, 127, 129, 149, 152, 160, 169, 172, 183, 191, 195, 199, 209, 212, 214, 216, 220, 233, 235, 252, 253, 263, 266, 273, 292, 377, 378, 452, 453, 466, 468, 516, 519], "ζ = 1/4*": [7, 15, 19, 22, 28, 29, 35, 40, 41, 43, 48, 48, 53, 55, 69, 69, 71, 74, 91, 91, 94, 98, 101, 109, 111, 116, 124, 125, 125, 126, 155, 155, 156, 171, 186, 189, 197, 199, 206, 213, 214, 215, 216, 221, 232, 234, 249, 254, 262, 264, 268, 287, 377, 377, 452, 452, 467, 469, 517, 520], "ζ = 1/2": [-13, -13, 23, 23, 27, 27, 36, 36, 42, 42, 48, 48, 58, 58, 68, 68, 81, 81, 89, 89, 90, 90, 99, 99, 115, 115, 123, 123, 128, 128, 149, 149, 164, 164, 197, 197, 204, 204, 212, 212, 217, 217, 227, 227, 237, 237, 250, 250, 259, 259, 270, 270, 377, 377, 452, 452, 469, 469, 520, 520]}}, "density_of_states": {"bin_width_cm-1": 40, "percent_of_modes": [13, 14, 17, 9, 9, 14, 9, 1, 0, 3, 0, 7, 3, 1], "percent_imaginary": 0.2}, "mean_frequency_cm-1": null, "zero_point_energy_meV_per_atom": null, "vibrational_entropy_J_per_K_mol_atoms": null, "isochoric_heat_capacity_J_per_K_mol_atoms": null}, "structure": {"cell": {"a": 10.845, "b": 13.661, "c": 6.671}, "sites": [["Bi", "4a", 0, 0.0974, 0], ["Bi", "8b", 0.1875, 0.3986, 0.0616], ["Si", "4a", 0, 0.3041, 0.6178], ["S", "4a", 0, 0.2829, 0.3063], ["S", "4a", 0, 0.4528, 0.7253], ["S", "8b", 0.1602, 0.2424, 0.7597], ["S", "8b", 0.1607, 0.0199, 0.2893]], "relaxed_in": "r²SCAN+rVV10", "starting_structure": "a calculated one from the Alexandria database"}, "ground_state": {"method": "r²SCAN+rVV10", "program": "our DFT code", "energy_above_hull_meV_per_atom": 99, "magnetic_order": "none"}, "notes_on_the_results": {"notes": ["There are imaginary modes at 1 of the 6 wavevectors that were calculated. The lowest calculated mode is 13i cm⁻¹ at q = (0, 0, 1/2). It has 68% of its kinetic energy on Bi and 28% on S. So the crystal, as calculated, would probably distort at 0 K, unless zero-point motion prevents it. Heat can make such a structure stable, which harmonic phonons can't show.", "The sums over the modes don't count as values, since they need every mode to be real. With every imaginary mode, which is 0.2% of all, taken as a real one of the same size, the sums over the zone give a mean frequency of 175 cm⁻¹, a zero-point energy of 32.6 meV per atom, and at 298 K an entropy of 38.6 and a heat capacity of 22.9 J/(K·mol of atoms). The lowest gap in the spectrum runs from 292 to 374 cm⁻¹.", "The remaining notes are on the crystal's structure and ground state.", "Spin–orbit coupling takes the ground state's density of states at the Fermi level from 0.47 to 0.30 per eV per atom."]}, "run_times": {"this_property": ["Our DFT code, r²SCAN+rVV10 single point, 194 runs: from 19 s (20 atoms, 128 k-points) to 5.5 min (40 atoms, 128 k-points) on 16 vCPUs, summing to 5.6 h.", "phonopy, phonon spectrum and thermal properties from given force constants (20 atoms): 2 s on 4 vCPUs (AMD EPYC).", "phonopy, phonon density of states from given force constants (20 atoms): 2 s on 4 vCPUs (AMD EPYC).", "phonopy, phonon dispersion from given force constants (20 atoms): 2 s on 4 vCPUs (AMD EPYC).", "Together these used 90 vCPU-hours."]}}